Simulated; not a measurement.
{"formula": "La3BiTe2", "space_group": "P-3m1", "property": "band gap", "method": {"name": "HSE06, without phonons or spin–orbit coupling", "program": "dft", "known_error": "In our tests HSE06 closed several narrow gaps, of up to 0.3 eV, and an optical one of 0.75 eV. A zero can also be false where the real crystal has a lower symmetry."}, "notes": ["The calculation keeps the crystal's symmetry, so it could miss a gap that needs orbitals or charges to order, or atoms to pair."], "caution": "The crystal's structure or ground state is in some doubt; see the notes after the results.", "values": {"band_gap_eV": 0.0, "band_gap_with_spin_orbit_eV": null}, "structure": {"cell": {"a": 4.616, "c": 11.252}, "sites": [["La", "1a", 0, 0, 0], ["La", "2d", "1/3", "2/3", 0.332], ["Bi", "1b", 0, 0, 0.5], ["Te", "2d", "1/3", "2/3", 0.8351]], "relaxed_in": "r²SCAN+rVV10", "starting_structure": "a calculated one from the Open Quantum Materials Database"}, "ground_state": {"method": "r²SCAN+rVV10", "program": "dft", "energy_above_hull_meV_per_atom": 5, "band_gap_eV": 0.0, "band_gap_with_spin_orbit_eV": 0.0, "magnetic_order": "none"}, "notes_on_the_results": {"notes": ["HSE06 with spin–orbit coupling wasn't run, since so plain a metal would have no gap with it either.", "The remaining notes are on the crystal's structure and ground state.", "Another structure of this formula, one from Alexandria in space group Cmmm, lies 5 meV per atom below the crystal."]}, "run_times": {"this_property": ["HSE06 single point with band energies (6 atoms, 72 k-points, bands at 7 k-points): 20 s on 16 vCPUs (AMD EPYC)."]}}